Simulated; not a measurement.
{"formula": "SbSiTe3", "space_group": "R-3", "property": "orbital make-up of the electronic states", "method": {"name": "r²SCAN+rVV10, with Löwdin's projections of the states", "program": "our DFT code", "known_error": "In our tests on 61 crystals, our DFT code and VASP agreed within 0.05 eV on a centre and 1 point on a share nine times in ten, but another choice of orbitals often changes a share by 10 to 60% of itself, and typically moves a centre by 0.1 eV, or by 0.3 for an early metal's d and 0.7 for a metal's p."}, "notes": ["Our DFT code projects the states on free atoms' orbitals, made orthogonal by Löwdin's method, and our own script averages over energy, so counts and shares are approximate.", "A shell's centre is the mean energy of the middle 80% of its filled states, over all its element's atoms, and its marks are the means around their 10% and 90% points. Its count includes its share of the bonds, so a formally empty shell has one too.", "Energies are from the valence-band top, and states are counted down to −17 eV. A shell may have gaps between its marks, so its centre is a mean and needn't be a level. Weight in a distant band can pull a mark far out, and the centre too.", "The shares of the highest filled and the lowest empty state are means over any states that are degenerate with them. Those within 0.3 eV can differ, since a flatter band nearby can outweigh that state.", "The rest of the states lies in shells that aren't named, such as most elements' outer s, or in no orbital, as between the atoms.", "These states are calculated without spin–orbit coupling, which would split Sb 5p and Te 5p.", "The remaining notes are on the crystal's structure and ground state.", "Without spin–orbit coupling, a narrow gap in r²SCAN+rVV10 of a compound of Sb, Te, Hg or Tl can be too wide as well as too narrow.", "With spin–orbit coupling a gap in r²SCAN+rVV10 is usually too narrow, so it needn't be nearer the real one than the gap without."], "structure": {"cell": {"a": 7.204, "c": 21.635}, "sites": [["Sb", "6c", 0, 0, 0.1665], ["Si", "6c", 0, 0, 0.4468], ["Te", "18f", -0.0002, 0.3321, 0.5904]], "relaxed_in": "r²SCAN+rVV10", "starting_structure": "a calculated one from the Open Quantum Materials Database"}, "values": {"filled_shells": {"Sb 5s": {"electrons_per_atom": 2.0, "centre_eV": -8.98, "lower_mark_eV": -12.4, "upper_mark_eV": -1.7}, "Sb 5p": {"electrons_per_atom": 2.7, "centre_eV": null, "lower_mark_eV": null, "upper_mark_eV": -2.4}, "Si 3p": {"electrons_per_atom": 2.6, "centre_eV": null, "lower_mark_eV": null, "upper_mark_eV": -2.5}, "Te 5s": {"electrons_per_atom": 1.8, "centre_eV": -11.36, "lower_mark_eV": -12.9, "upper_mark_eV": -6.4}, "Te 5p": {"electrons_per_atom": 4.2, "centre_eV": -2.9, "lower_mark_eV": -6.0, "upper_mark_eV": -1.0}}, "shares_within_0.3_eV_of_the_valence_band_top_percent": {"Te 5p": 77, "Sb 5s": 11, "Sb 5p": 2, "Si 3p": 1, "Te 5s": 1, "the rest": 7}, "shares_within_0.3_eV_of_the_conduction_band_bottom_percent": {"Sb 5p": 45, "Te 5p": 27, "Te 5s": 11, "Si 3p": 9, "the rest": 8}, "shares_of_the_highest_filled_state_percent": {"Te 5p": 77, "Sb 5s": 11, "the rest": 12}, "shares_of_the_lowest_empty_state_percent": {"Sb 5p": 45, "Te 5s": 20, "Te 5p": 15, "Si 3p": 9, "the rest": 10}}, "ground_state": {"method": "r²SCAN+rVV10", "program": "our DFT code", "energy_above_hull_meV_per_atom": 0, "magnetic_order": "none"}, "notes_on_the_results": {"notes": ["Part of Sb 5p lies far down, among the s bands, which pull its lower mark down to −9.2 eV, and can pull its centre too, which comes out at −4.03 eV, so neither is given as a value.", "Part of Si 3p lies far down, among the s bands, which pull its lower mark down to −11.8 eV, and can pull its centre too, which comes out at −5.26 eV, so neither is given as a value."]}, "run_times": {"this_property": ["Our DFT code, r²SCAN+rVV10 single point with density of states (10 atoms, 5×5×5 k-mesh, 10×10×10 k-mesh for the density of states): 25 s on 16 vCPUs (AMD EPYC)."]}}